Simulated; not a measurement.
{"formula": "Ba2CaAsO6", "space_group": "Fm-3m", "property": "orbital make-up of the electronic states", "method": {"name": "r²SCAN, with Löwdin's projections of the states", "program": "our DFT code", "known_error": "In our tests on 61 crystals, our DFT code and VASP agreed within 0.05 eV on a centre and 1 point on a share nine times in ten, but another choice of orbitals often changes a share by 10 to 60% of itself, and typically moves a centre by 0.1 eV, or by 0.3 for an early metal's d and 0.7 for a metal's p."}, "notes": ["Our DFT code projects the states on free atoms' orbitals, made orthogonal by Löwdin's method, and our own script averages over energy, so counts and shares are approximate.", "A shell's centre is the mean energy of the middle 80% of its filled states, over all its element's atoms, and its marks are the means around their 10% and 90% points. Its count includes its share of the bonds, so a formally empty shell has one too.", "What a shell has below the lowest energy that is counted, as in the 2s bands of N, O and F, is left out, so its count can be short.", "Energies are from the Fermi level, and states are counted down to −12 eV, or −17 for Ba 5p and As 4s. A shell may have gaps between its marks, so its centre is a mean and needn't be a level. Weight in a distant band can pull a mark far out, and the centre too.", "Densities of states are of both spins, and are converged to about 5%, except beside narrow peaks and in dips. Those at the Fermi level are averaged over about 0.1 eV, so beside a steep edge they take in its tail.", "The rest of the states lies in shells that aren't named, such as most elements' outer s, or in no orbital, as between the atoms. Most metals' empty p shells aren't projected on, so their neighbours' counts and shares take in part of that weight.", "The empty d shells of Ba and Ca are projected on for the shares, and not for the counts.", "The d shells of Ba and Ca are wide enough to take in part of the neighbours' states, so their weight at the Fermi level can be too high.", "These states are calculated without spin–orbit coupling, which would split Ba 5p.", "The remaining notes are on the crystal's structure and ground state.", "r²SCAN can give a metal moments that are too large, or that the real one lacks, and can choose the wrong order."], "caution": "The crystal's structure or ground state is in some doubt; see the notes after the results.", "structure": {"cell": {"a": 8.249}, "sites": [["Ba", "8c", 0.25, 0.25, 0.25], ["Ca", "4a", 0, 0, 0], ["As", "4b", 0.5, 0.5, 0.5], ["O", "24e", 0.277, 0, 0]], "relaxed_in": "r²SCAN", "starting_structure": "a calculated one from the Alexandria database"}, "values": {"filled_shells": {"Ba 5p": {"electrons_per_atom": 5.9, "centre_eV": -10.55, "lower_mark_eV": -10.8, "upper_mark_eV": -9.7}, "As 4s": {"electrons_per_atom": 0.6, "centre_eV": -8.39, "lower_mark_eV": -9.4, "upper_mark_eV": -8.2}, "As 4p": {"electrons_per_atom": 1.1, "centre_eV": -4.72, "lower_mark_eV": -5.1, "upper_mark_eV": -4.5}, "O 2p": {"electrons_per_atom": 5.1, "centre_eV": -1.91, "lower_mark_eV": -5.1, "upper_mark_eV": -0.5}}, "states_at_the_fermi_level_per_eV_per_atom": 0.52, "mean_states_per_eV_per_atom_in_ranges_from_the_fermi_level": {"−1.5 to 0 eV": 0.97, "−0.3 to 0 eV": 0.53, "0 to 0.3 eV": 0.34, "0 to 1.5 eV": 0.068}, "shares_at_the_fermi_level_percent": {"O 2p": 96, "Ba 5d": 2, "the rest": 2}, "states_at_the_fermi_level_per_eV_per_atom_of_its_element": {"Ba 5d": 0.059, "Ca 3d": 0.02, "As 4s": 0.0, "As 4p": 0.004, "O 2p": 0.83}}, "ground_state": {"method": "r²SCAN", "program": "our DFT code", "energy_above_hull_meV_per_atom": 111, "magnetic_order": "ferromagnetic"}, "notes_on_the_results": {"notes": ["Within 1.5 eV of the Fermi level the density of states, per eV and atom and averaged over about 0.1 eV, is highest (1.24) at −1.30 eV. It stays above half of that from −1.98 to −0.28 eV, which reaches beyond those 1.5 eV. Within 1.5 eV of the Fermi level it is lowest (0.000) at the upper end of that range.", "The remaining notes are on the crystal's structure and ground state.", "The crystal's carriers and moments are those of holes in its anions' p bands. A functional without exact exchange spreads such holes too far, and so can a hybrid on the same symmetric structure. A real crystal would probably trap them, on single anions or in bonds between two, and not be a magnetic metal."]}, "run_times": {"this_property": ["Our DFT code, r²SCAN single point with density of states, 2 runs (10 atoms, 8×8×8 k-mesh, 14×14×14 k-mesh for the density of states, spin-polarised): 16 to 20 s each on 16 vCPUs (Intel Xeon).", "Of these, the runs added for the analysis of the shells (methods run: r²SCAN) used 4.3 vCPU-minutes.", "Of these, the runs added for the analysis of the Fermi level (methods run: r²SCAN) used 5.3 vCPU-minutes.", "A calculation may also rest on runs that weren't added for it."]}}